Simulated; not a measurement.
{"subject": "Diffusion of one Cu adatom on Mo(110) with Al in a quarter of its top layer", "series": ["Adatoms on Mo(110) with Al in a quarter of its top layer, in which the adatom changes", "Cu adatoms on Mo(110), with a solute in a quarter of its top layer, in which the solute changes"], "substrate": "The cell has Al₄Mo₆₀ and one adatom, in 10.89 × 10.89 Å at 109°, and is 22.2 Å high. It was cut from the bcc crystal (a = 3.143 Å in r²SCAN+rVV10), with close-packed rows along x, and its lowest 32 atoms are held. The added element's arrangement is a chosen model, p(2×2), and wasn't compared with others, such as mixed, clustered or misfitted ones. The clean slab was relaxed in each semilocal method, also from one random shake, which found nothing lower by over 0.02 eV. No other reconstruction was tried, whatever the real face does.", "method": {"r²SCAN+rVV10": "Plane-wave PAW in the DFT code, with a cutoff of 450 eV (the middle of a smooth one), 3 × 3 k-points centred on Γ, Gaussian smearing of 0.15 eV extrapolated to zero, and a dipole correction. Sites and saddles were run without spin, unless a test of each found a lower magnetic state. Each site and saddle is converged to 0.03 eV/Å on DFT's own forces, and each saddle's DFT curvature along its path is negative or nearly zero, unless a doubt says otherwise. Forces had an SCF tolerance of 1e-6 eV an atom, which is looser than the default. Each energy had the default, and the program's search for lower electronic states.", "PBEsol": "Converged in the same way at its own lattice constant (-0.4%), with a cutoff of 420 eV. Its points began at r²SCAN+rVV10's, and it had no search of its own for other sites or paths.", "RPBE": "Converged in the same way at its own lattice constant (+1.0%), with a cutoff of 420 eV. Its points began at r²SCAN+rVV10's, and it had no search of its own for other sites or paths.", "search": "The learned potential PET-MAD-S v1.6.0 and then PET-OMat-S v1.0.0, corrected to this case's 21 r²SCAN+rVV10 points, proposed the structures. From 14 unlike places it found 2 sites and traced 4 paths between sites, and 5 exchanges with one surface atom, of which DFT followed the lowest if it came within about 0.6 eV of the hops. Every energy here is DFT's, but which sites a saddle joins, and the stability of each point in other directions, rest on that corrected potential. An exchange that DFT didn't follow can still end far below the adatom's lowest site.", "left_out": "The energies have no zero-point or thermal part, and no spin–orbit coupling. The cell is neutral, and the surface has no defects but those named."}, "known_errors": ["No measurement on a strained, capped, alloyed or partly covered metal was compared. Against 87 measured barriers on flat faces, mostly of metals, r²SCAN+rVV10's median error is 26% (0.08 eV), more often too high than too low, which misses our mark of 20%. Between cases that share an adatom or a substrate and differ by over 0.1 eV, it has the right order in 169 of 186 pairs, with a mean error of 47% of the mean difference. The measurements have errors too, and those of different laboratories sometimes differ severalfold. On the 67 that all three have, the median errors are 25% in r²SCAN+rVV10, 26% in PBEsol and 19% in RPBE.", "Against 26 measured adsorption energies of metal atoms, nearly all on metals, r²SCAN+rVV10's median error is 26% (0.53 eV; always guessing the measured median gives 15%), and it binds too strongly in 21. That misses our mark of 10%.", "A harder search from other starts, begun on another potential, was made for 24 random cases of this sort. It changed none of 31 barriers by over 0.03 eV, and 2 more had a value in only one of the searches. Rearranged structures are only met by chance, and it met one over 0.1 eV below the usual search's lowest in 1 of those cases. In one its lowest site was 1.6 eV (20%) higher.", "In 15 random cases on flat metals, two more layers with a finer k-mesh and more vacuum changed barriers by a mean of 0.01 eV (2% of their mean size) and at most 0.03 eV, and adsorption energies by a mean of 0.04 eV (1% or less of their mean size) and at most 0.14 eV. In 1 case the larger cell gave no barrier. In one more the two cells' lowest sites were unlike structures, 2.8 eV apart.", "In 11 random cases on flat metals, a wider cell changed barriers by a mean of 0.01 eV (3% of their mean size) and at most 0.07 eV, and adsorption energies by a mean of 0.04 eV (1% of their mean size) and at most 0.11 eV. In one more the two cells' lowest sites were unlike structures, 1.1 eV apart."], "meanings": "An adsorption energy is from the clean slab and the free atom, and is negative where the atom binds. A barrier for hopping is the highest saddle on the lowest route that was found from the adatom's lowest site to a copy of it, less that site's energy. A structure counts as rearranged, and not as a site, if an atom of the slab has left its place, or if the adatom lies over 2 Å below where it would touch the slab from above (by covalent radii).", "energies_eV": {"barrier for hopping, in the easiest direction": {"r²SCAN+rVV10": 0.399, "PBEsol": 0.435, "RPBE": 0.353}, "adsorption energy": {"r²SCAN+rVV10": -3.654, "PBEsol": -3.677, "RPBE": -2.87}}, "agreement_between_methods": ["The barrier for hopping spans 0.082 eV among these 3 methods, or 21% of their mean size.", "The adsorption energy spans 0.807 eV among these 3 methods, or 24% of their mean size.", "They agree on the sign of each energy that more than one of them gives."], "rates_per_second": {"about": "At 25, 100, 250 and 400 °C, for crossing one copy of that saddle from the site that its barrier counts from, by transition-state theory with no tunnelling or recrossing. Every method takes r²SCAN+rVV10's prefactors, which treat the adatom alone, on a held slab, as a quantum harmonic oscillator. The prefactors haven't been checked against measurements, and an error of 0.1 eV in a barrier changes a rate 49-fold at 25 °C and 5.6-fold at 400 °C.", "hopping, in the easiest direction": {"prefactor": "1.1e12, 1.2e12, 1.2e12, 1.2e12 (from vibrations of 1.2, 3.5 and 5.1 THz at the site, and 3.4 and 5.6 THz across the saddle)", "r²SCAN+rVV10": "2.1e5, 4.7e6, 1.6e8, 1.2e9", "PBEsol": "5.1e4, 1.5e6, 7.4e7, 6.4e8", "RPBE": "1.2e6, 2.0e7, 4.6e8, 2.6e9", "fastest_over_slowest": "24, 13, 6.2, 4.1"}}, "routes_in_r²SCAN+rVV10": {"barrier for hopping, in the easiest direction": "Routes of this height span the whole plane. On the corrected potential one of them has 2 moves, of 2.9 and 2.6 Å, and advances by (1.8, -5.1) Å."}, "sites_and_saddles_in_r²SCAN+rVV10": {"lowest site": {"place": "0.2 Å from a long bridge (the lattice's own site)", "nearest_neighbours_A": "2 Mo at 2.50, 1 Mo at 2.76", "height_over_the_clean_slab's_outermost_atom_A": 1.67, "most_displaced_atom_of_the_slab": "Mo, by 0.11 Å", "adatom's_Bader_charge_e": -0.31, "adatom's_Hirshfeld_moment_muB": 0.0, "change_in_the_work_function_eV": -0.09, "atoms_around_the_adatom_A": "Cu 0.00 0.00 0.00; Mo -0.79 -1.50 -1.84; Mo 1.16 1.24 -1.84; Mo -1.68 1.19 -1.84; Al 1.95 -1.38 -1.63; Mo 0.22 -0.15 -3.92; Al 0.16 3.75 -1.66; Al -3.49 -1.40 -1.66"}, "saddle of the hop": {"energy_over_the_lowest_site_eV": 0.399, "place": "a short bridge", "nearest_neighbours_A": "1 Al at 2.37, 1 Mo at 2.41", "height_over_the_clean_slab's_outermost_atom_A": 1.8, "most_displaced_atom_of_the_slab": "Al, by 0.11 Å", "adatom's_Bader_charge_e": -0.49, "adatom's_Hirshfeld_moment_muB": 0.0, "change_in_the_work_function_eV": -0.13, "adatom's_rough_share_of_the_motion_along_the_path": 0.98, "atoms_around_the_adatom_A": "Cu 0.00 0.00 0.00; Al 1.45 -0.01 -1.88; Mo -1.36 -0.01 -1.99; Mo 0.47 2.53 -1.94; Mo -0.42 -2.55 -1.96; Mo -2.25 2.55 -1.98; Mo 2.30 -2.59 -1.96"}, "other site 1": {"energy_over_the_lowest_site_eV": 0.032, "place": "a long bridge (the lattice's own site)", "nearest_neighbours_A": "1 Al at 2.39, 1 Mo at 2.49, 2 Mo at 2.80", "height_over_the_clean_slab's_outermost_atom_A": 1.61, "most_displaced_atom_of_the_slab": "Al, by 0.17 Å", "adatom's_Bader_charge_e": -0.52, "adatom's_Hirshfeld_moment_muB": 0.0, "change_in_the_work_function_eV": -0.1, "atoms_around_the_adatom_A": "Cu 0.00 0.00 0.00; Al 0.98 1.38 -1.69; Mo -0.99 -1.40 -1.81; Mo 1.78 -1.27 -1.75; Mo -1.80 1.25 -1.75; Mo -0.03 -0.04 -3.92"}}, "clean_surface": {"work_function_eV": {"r²SCAN+rVV10": 4.62, "PBEsol": 4.61, "RPBE": 4.35}, "top_layer's_d_band_centre_from_the_Fermi_level_eV": {"r²SCAN+rVV10": {"Mo": -0.09}}}, "free_atom": {"moment_muB": {"r²SCAN+rVV10": 1.0, "PBEsol": 1.0, "RPBE": 1.0}}, "run_times": ["r²SCAN+rVV10 relaxation of a bulk metal in the DFT code (1 atoms): 9 s on 8 vCPUs (AMD EPYC).", "r²SCAN+rVV10 relaxation of a clean slab (64 atoms): 417 s on 16 vCPUs (AMD EPYC).", "search for sites and paths on the learned potential PET-MAD-S v1.6.0 (65 atoms): 530 s on 8 vCPUs (AMD EPYC).", "r²SCAN+rVV10 single points that steer the search in the DFT code, 5 runs (65 atoms): 34 to 134 s each on 16 vCPUs (AMD EPYC, Intel Xeon).", "search for sites and paths on the learned potential PET-OMat-S v1.0.0, corrected to the DFT points so far, 3 runs (65 atoms): 121 to 189 s each on 8 vCPUs (AMD EPYC, Intel Xeon).", "r²SCAN+rVV10 points that settle a minimum, and its search for lower states, in the DFT code, 2 runs (65 atoms): 784 to 853 s each on 16 vCPUs (Intel Xeon).", "r²SCAN+rVV10 points that settle a saddle, and its search for lower states, in the DFT code, 2 runs (65 atoms): 640 to 674 s each on 16 vCPUs (Intel Xeon).", "r²SCAN+rVV10 single point of a clean slab, with the search for lower states, in the DFT code (64 atoms): 338 s on 16 vCPUs (AMD EPYC).", "r²SCAN+rVV10 states of a free atom in the DFT code (1 atoms): 31 s on 8 vCPUs (AMD EPYC).", "r²SCAN+rVV10 single points for the adatom's vibrations in the DFT code, 2 runs (65 atoms): 274 to 305 s each on 16 vCPUs (AMD EPYC).", "PBEsol relaxation of a bulk metal in the DFT code (1 atoms): 7 s on 8 vCPUs (AMD EPYC).", "PBEsol relaxation of a clean slab, 2 runs (64 atoms): 24 to 347 s each on 16 vCPUs (AMD EPYC).", "PBEsol single point of a clean slab, with the search for lower states, in the DFT code (64 atoms): 160 s on 16 vCPUs (AMD EPYC).", "PBEsol states of a free atom in the DFT code (1 atoms): 11 s on 8 vCPUs (AMD EPYC).", "PBEsol points that settle a minimum, and its search for lower states, in the DFT code, 2 runs (65 atoms): 295 to 305 s each on 16 vCPUs (AMD EPYC, Intel Xeon).", "PBEsol points that settle a saddle, and its search for lower states, in the DFT code (65 atoms): 207 s on 16 vCPUs (AMD EPYC).", "RPBE relaxation of a bulk metal in the DFT code (1 atoms): 7 s on 8 vCPUs (AMD EPYC).", "RPBE relaxation of a clean slab, 2 runs (64 atoms): 19 to 260 s each on 16 vCPUs (AMD EPYC).", "RPBE single point of a clean slab, with the search for lower states, in the DFT code (64 atoms): 181 s on 16 vCPUs (AMD EPYC).", "RPBE states of a free atom in the DFT code (1 atoms): 11 s on 8 vCPUs (AMD EPYC).", "RPBE points that settle a minimum, and its search for lower states, in the DFT code, 2 runs (65 atoms): 293 to 316 s each on 16 vCPUs (AMD EPYC).", "RPBE points that settle a saddle, and its search for lower states, in the DFT code (65 atoms): 385 s on 16 vCPUs (Intel Xeon)."]}